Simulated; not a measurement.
{"formula": "LaNiPtSb2", "space_group": "P4/nmm", "property": "relaxed structure and formation energy", "method": {"name": "r²SCAN", "program": "our DFT code", "known_error": "On compounds other than oxides and halides in our tests, it missed measured formation enthalpies by 0.06 eV per atom and volumes by 1.6% on average. Its competing phases and elements may have used any of our builds. Put on one zero, their energies agreed within 0.13 meV per atom in nine of ten, but about one magnetic run in fifty ended in another state."}, "notes": ["A learned potential took the relaxation's first steps, and DFT finished it. No distortion of lower symmetry was looked for, except any that an order of spins or orbitals brings, so the crystal may be unstable against one.", "The values with spin–orbit coupling rest on a further run, with no atom moved. All the others leave it out. In our tests on six compounds, our DFT code and VASP differed by 0.01 eV per atom on average in the coupling's effect on the formation energy.", "The hull is built from a list of measured and predicted phases of these elements, in the same method. Most of those were relaxed by a learned potential and then loosely by DFT, which in a few left the potential's cell as it was.", "In our tests the cohesive energies of 22 transition metals missed by 0.4 eV per atom on average, and a compound carries its elements' errors in proportion.", "The states at the Fermi level are averaged over about 0.1 eV.", "A label such as Sb1 counts that element's sites, in the structure's order.", "The formation energy is relative to double hcp La, ferromagnetic fcc Ni, fcc Pt and rhombohedral Sb.", "Our list of phases has no other structure of this formula, so none was compared."], "structure": {"origin_choice": 2, "cell": {"a": 4.636, "c": 9.979}, "sites": [["La", "2c", 0.25, 0.25, 0.246], ["Ni", "2c", 0.25, 0.25, 0.6114], ["Pt", "2a", 0.75, 0.25, 0], ["Sb", "2b", 0.75, 0.25, 0.5], ["Sb", "2c", 0.25, 0.25, 0.8612]], "relaxed_in": "r²SCAN", "before_relaxation": {"source": "a calculated one from the Open Quantum Materials Database", "space_group": "P4/nmm", "origin_choice": 2, "cell": {"a": 4.648, "c": 10.059}, "sites": [["La", "2c", 0.25, 0.25, 0.2466], ["Ni", "2c", 0.25, 0.25, 0.6125], ["Pt", "2a", 0.75, 0.25, 0], ["Sb", "2b", 0.75, 0.25, 0.5], ["Sb", "2c", 0.25, 0.25, 0.8607]]}}, "values": {"formation_energy_eV_per_atom": -0.861, "energy_above_hull_meV_per_atom": 44, "cohesive_energy_eV_per_atom": 4.73, "band_gap_eV": 0.0, "states_at_fermi_level_per_eV_per_atom": 0.34, "unenhanced_sommerfeld_coefficient_mJ_per_K2_per_mol_of_atoms": 0.81, "density_g_per_cm3": 9.85, "volume_Å3_per_atom": 21.45, "magnetic_order": "none", "formation_energy_with_spin_orbit_eV_per_atom": -0.842, "band_gap_with_spin_orbit_eV": 0.0, "states_at_fermi_level_with_spin_orbit_per_eV_per_atom": 0.36, "dimensions_of_bonding": 3, "is_polar": false, "nearest_neighbours_Å": {"Ni–Sb": 2.49, "Pt–Sb": 2.7, "La–Pt": 3.38}, "neighbours": {"La": "4 Pt at 3.38 Å, 8 Sb (4 at 3.43 and 4 at 3.45 Å) and 5 Ni (4 at 3.57 and 1 at 3.65 Å) [1 more Sb at 3.84 Å]", "Ni": "5 Sb (1 at 2.49 and 4 at 2.57 Å) and 5 La (4 at 3.57 and 1 at 3.65 Å)", "Pt": "4 Sb at 2.70 Å, 4 Pt at 3.28 Å and 4 La at 3.38 Å", "Sb1": "4 Ni at 2.57 Å, 4 Sb at 3.28 Å and 4 La at 3.43 Å", "Sb2": "1 Ni at 2.49 Å, 4 Pt at 2.70 Å and 4 La at 3.45 Å [1 more La at 3.84 Å]"}, "shortest_distances_of_other_pairs_Å": {"Ni–Ni": 3.96}, "lowest_mixture_of_other_formulas": [{"formula": "LaPtSb", "space_group": "P6_3mc", "share_of_atoms": 0.6, "formation_energy_eV_per_atom": -1.339, "structure_is_by_analogy": true}, {"formula": "NiSb", "space_group": "P6_3/mmc", "share_of_atoms": 0.4, "formation_energy_eV_per_atom": -0.255, "structure_is_from": "the Materials Project"}], "energy_above_that_mixture_meV_per_atom": 44}, "notes_on_the_results": {"notes": ["No lower state came from starting with parallel or opposed spins."]}, "run_times": {"relaxation_and_ground_state": ["The learned potential PET-OMat, first guess at the structure, which DFT may not use (10 atoms): 8 s on 4 vCPUs (AMD EPYC).", "Our DFT code, r²SCAN single point, 9 runs: from 9 s (10 atoms, 144 k-points, light settings) to 42 s (20 atoms, 72 k-points, spin-polarised, light settings) on 4 vCPUs (AMD EPYC), summing to 3.2 min.", "Our DFT code, r²SCAN single point, 2 runs (20 atoms, 72 k-points, spin-polarised, light settings): 19 to 22 s each on 16 vCPUs (AMD EPYC).", "Our DFT code, r²SCAN relaxation (10 atoms, 192 k-points, 5 steps): 10 s on 16 vCPUs (AMD EPYC).", "Our DFT code, r²SCAN single point with band energies (10 atoms, 196 k-points, bands at 121 k-points): 11 s on 16 vCPUs (AMD EPYC).", "Our DFT code, r²SCAN single point with density of states (10 atoms, 147 k-points, 1,176-point k-mesh for the density of states): 11 s on 16 vCPUs (AMD EPYC).", "Our DFT code, r²SCAN+SOC single point with density of states (10 atoms, 147 k-points, 1,176-point k-mesh for the density of states): 25 s on 16 vCPUs (AMD EPYC).", "Together these used 39 vCPU-minutes."]}}